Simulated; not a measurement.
{"formula": "Ca2IrAuN", "space_group": "P4/mmm", "property": "Mössbauer parameters", "of": {"nucleus": "193Ir"}, "method": {"name": "r²SCAN", "program": "dft", "known_error": "These runs use's own PAW data, which differ from the ground state's."}, "notes": ["Spin–orbit coupling is left out, which can move the gradients at and beside Ir and Au. In our tests it moved some heavy elements' by next to nothing, and Bi's in Bi₂Se₃ by over half."], "values": {"sites": {"Ir": {"isomer_shift_mm_per_s": 1.48, "quadrupole_splitting_mm_per_s": -8.56, "Vzz_1e21_V_per_m2": -55.5, "asymmetry": 0, "Vzz_axis": "along c (towards a neighbouring N)"}}}, "structure": {"cell": {"a": 5.041, "c": 3.752}, "sites": [["Ca", "2e", 0, 0.5, 0.5], ["Ir", "1a", 0, 0, 0], ["Au", "1c", 0.5, 0.5, 0], ["N", "1b", 0, 0, 0.5]], "relaxed_in": "r²SCAN", "starting_structure": "a calculated one from the Open Quantum Materials Database"}, "ground_state": {"method": "r²SCAN", "program": "dft", "energy_above_hull_meV_per_atom": 0, "magnetic_order": "none"}, "notes_on_the_results": {"notes": ["The parameters are for atoms at rest. Velocities are for the γ ray of 73 keV. The splitting has the sign of eQVzz, for the ground level's tabulated quadrupole moment Q of +751 mb (Stone, IAEA, INDC(NDS)-0833, 2021).", "By Löwdin's projections in the DFT code, Ir's d orbitals hold 7.81 electrons, and dxy + dx²−y² − (dxz + dyz)/2 − dz² is +0.91, with z along the axis of Vzz. These counts move charge from anions to cations, so they compare only between sites with like neighbours, and to about 0.03 electron. A positive imbalance makes Vzz more positive, but uneven p orbitals, which aren't counted, often outweigh it.", "The isomer shift is against Ir metal, from the density at the nucleus by a straight line that is fitted to the measured shifts of 7 sites. So few sites make the known error itself unsure, and five of them are complex ions, which we calculated in salts of our own choice."]}, "run_times": {"this_property": ["r²SCAN single point with electric field gradients (5 atoms, 3,840 k-points): 35 s on 4 vCPUs (Intel Xeon).", "r²SCAN single point with electric field gradients on a coarser k-mesh as a check (5 atoms, 1,944 k-points): 33 s on 4 vCPUs (Intel Xeon).", "r²SCAN single point (5 atoms, 882 k-points): 11 s on 4 vCPUs (AMD EPYC).", "Together these used 5.3 vCPU-minutes."]}}